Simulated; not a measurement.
{"material": "amorphous Hf₆₉Sr₂₃Zr₈ oxynitride with 23% N", "family": "amorphous high-κ oxides", "design": {"base": "Hf", "second": "Sr", "second_percent": 23, "third": "Zr", "third_percent": 8, "fourth": null, "fourth_percent": 0, "nitrogen": 23}, "nominal_atomic_percent": {"Hf": 26.67, "N": 14.11, "O": 47.24, "Sr": 8.89, "Zr": 3.09}, "method": "One cell of this glass, which learned potentials quenched from the melt and DFT then relaxed. One cell's values scatter about the glass's. Springs kept the hot anions from pairing. So fast a quench leaves more disorder than a real glass has, and the composition may really crystallise or unmix. VASP then calculated the cells in r²SCAN+rVV10 at one k-point, without spin. A cell counts as relaxed if no force is over 0.15 eV/Å. A learned potential proposes how the ions follow a strain or a field, and directions in which it slides are pinned. That can leave one cell's modulus a fifth too high. The moduli are Voigt's averages, an upper bound. Neighbours are counted within 1.32 times the cation's usual distance to its three nearest anions, and their means are over the cations. The mean bond length averages each kind of bond's median. The formation energy is from the elements' crystals and molecules, whose runs had their own cutoff and k-meshes, with no correction. The electrons' responses are plain r²SCAN's. The spectrum is of independent electrons on a finer mesh, with the empty bands raised by HSE06's shift. Tauc's line is fitted where α is 30,000 to 200,000 per cm, and no gap is given where it ends well below the cells' lowest transitions. The index is at 633 nm, from ε∞ in a finite field, with that spectrum's dispersion.", "check_against_measurements": {"summary": "Against measurements on dense films and bulk glasses of oxides and oxynitrides, this method's mean error, and its root-mean-square error in a change, were: density 1% low and 5% (45 cases); Young's modulus 18% low and 21% (29 cases); index 1% high and 3% (34 cases); dielectric constant κ 3% low and 37% (76 cases); Tauc gap 13% low and 23% (31 cases, and 1 with no value). Over amorphous materials of all sorts, they were 1% high and 2% for 50 bond lengths, and 1% high and 13% for 53 coordination numbers. No formation energy or thermal conductivity was compared.", "properties": {"density": {"bar": "met", "least_change_taken_as_resolved": "12%"}, "Young's modulus": {"bar": "missed, with an error in a change of 21% (23% among films), against a bar of 11% and 64% for predicting no change", "least_change_taken_as_resolved": "26%"}, "refractive index": {"bar": "missed, with an error in a change of 4.1% among films, against a bar of 3.5% and 19% for predicting no change", "least_change_taken_as_resolved": "7%"}, "dielectric constant κ": {"bar": "missed, with an error in a change of 37% (45% among films), against a bar of 15% and 90% for predicting no change", "least_change_taken_as_resolved": "57%"}, "Tauc gap": {"bar": "missed, with an error in a change of 23%, against a bar of 9% and 39% for predicting no change", "least_change_taken_as_resolved": "26%"}, "mean bond length": {"bar": "missed, with an error in a change of 2.7% among films, against a bar of 2% and 22% for predicting no change", "least_change_taken_as_resolved": "4%"}, "mean coordination number": {"bar": "missed, with an error in a change of 13% (15% among films), against a bar of 10% and 69% for predicting no change", "least_change_taken_as_resolved": "17%"}}}, "atoms_in_the_cell": {"Hf": 26, "N": 14, "O": 46, "Sr": 9, "Zr": 3}, "density_g_per_cm3": 8.074, "youngs_modulus_gpa": 126.202, "mean_coordination": 6.211, "mean_bond_length_angstrom": 2.248, "formation_energy_ev_per_atom": -3.146, "bulk_modulus_gpa": 98.172, "shear_modulus_gpa": 49.078, "failures": [], "structure_from_the_learned_potential": {"cubic_cell_side_angstrom": 11.08, "positions_angstrom": {"Hf": [[7.726, 8.083, 5.213], [5.365, 7.978, 2.445], [8.545, 10.023, 2.737], [10.865, 0.271, 0.587], [8.834, 2.494, 7.611], [1.065, 3.198, 5.416], [8.168, 4.042, 10.533], [7.323, 0.829, 10.937], [11.014, 4.98, 7.675], [9.482, 10.062, 8.341], [2.601, 8.098, 7.694], [7.74, 4.74, 5.308], [5.775, 3.099, 7.982], [8.0, 6.494, 8.075], [0.653, 2.115, 8.568], [0.335, 3.974, 11.017], [1.52, 10.151, 9.397], [2.341, 6.352, 0.086], [3.311, 0.193, 6.834], [3.111, 4.423, 8.672], [3.488, 8.876, 4.799], [1.853, 2.811, 2.394], [4.985, 0.298, 2.715], [4.917, 6.098, 5.814], [10.965, 7.505, 9.436], [7.288, 0.787, 5.29]], "N": [[6.194, 1.477, 3.757], [4.226, 7.917, 6.593], [1.853, 4.647, 1.268], [7.238, 2.759, 6.354], [0.22, 9.133, 7.998], [3.539, 1.747, 2.282], [0.852, 5.637, 9.8], [1.695, 10.511, 0.28], [4.437, 4.404, 7.096], [6.812, 6.484, 6.403], [4.288, 7.114, 4.017], [8.785, 0.179, 1.061], [10.138, 3.416, 9.207], [0.379, 2.118, 1.004]], "O": [[3.81, 9.474, 2.588], [9.0, 6.804, 10.104], [8.981, 6.423, 4.939], [7.534, 2.664, 0.708], [6.928, 4.914, 9.06], [5.585, 0.466, 0.663], [8.864, 0.57, 4.117], [5.791, 4.679, 4.592], [6.374, 7.945, 0.63], [8.398, 8.561, 7.434], [7.5, 2.257, 9.238], [9.64, 4.493, 0.754], [4.227, 6.685, 1.064], [2.176, 0.797, 8.498], [6.892, 5.217, 0.614], [1.36, 7.554, 1.368], [3.473, 9.839, 8.581], [4.523, 3.25, 9.562], [0.185, 4.967, 5.621], [2.15, 9.585, 6.282], [8.947, 4.608, 7.139], [9.344, 9.056, 4.43], [3.803, 6.067, 9.635], [8.183, 4.175, 3.496], [6.517, 9.822, 2.68], [6.642, 7.566, 9.26], [10.099, 9.199, 10.299], [7.705, 10.263, 9.638], [0.38, 2.237, 3.816], [2.227, 1.522, 5.881], [1.606, 6.422, 7.354], [8.92, 8.437, 1.568], [2.461, 3.88, 4.137], [1.59, 3.679, 7.464], [8.795, 0.468, 7.15], [1.893, 8.089, 9.795], [4.985, 1.27, 7.332], [10.071, 6.721, 7.806], [10.709, 2.225, 6.725], [6.817, 9.923, 5.609], [1.886, 3.051, 9.856], [6.965, 7.394, 3.493], [1.64, 8.521, 3.984], [10.799, 0.455, 9.446], [4.151, 10.805, 4.939], [0.029, 10.414, 2.445]], "Sr": [[2.166, 6.105, 3.341], [5.955, 9.436, 7.886], [3.489, 1.375, 10.8], [10.981, 7.603, 5.672], [5.976, 3.71, 2.354], [0.038, 11.055, 4.928], [9.31, 2.401, 2.534], [4.402, 2.677, 5.02], [8.839, 6.197, 2.383]], "Zr": [[8.148, 8.526, 10.827], [5.679, 6.354, 10.586], [1.737, 9.364, 2.012]]}}, "structure_relaxed_by_dft": {"cubic_cell_side_angstrom": 11.092, "positions_angstrom": {"Hf": [[7.742, 8.077, 5.218], [5.364, 7.975, 2.437], [8.574, 10.025, 2.731], [10.87, 0.273, 0.58], [8.832, 2.498, 7.625], [1.082, 3.208, 5.409], [8.177, 4.058, 10.559], [7.328, 0.843, 10.935], [11.012, 4.971, 7.652], [9.494, 10.08, 8.349], [2.639, 8.088, 7.724], [7.739, 4.736, 5.319], [5.76, 3.112, 7.998], [8.012, 6.498, 8.084], [0.661, 2.111, 8.556], [0.333, 3.982, 11.022], [1.528, 10.146, 9.421], [2.364, 6.368, 0.097], [3.306, 0.188, 6.853], [3.082, 4.453, 8.685], [3.489, 8.89, 4.805], [1.861, 2.81, 2.393], [5.001, 0.283, 2.712], [4.92, 6.098, 5.806], [10.985, 7.502, 9.447], [7.299, 0.79, 5.284]], "N": [[6.196, 1.48, 3.76], [4.262, 7.928, 6.596], [1.873, 4.647, 1.266], [7.233, 2.76, 6.357], [0.23, 9.14, 8.012], [3.545, 1.73, 2.279], [0.886, 5.639, 9.806], [1.694, 10.534, 0.296], [4.418, 4.408, 7.1], [6.833, 6.48, 6.401], [4.258, 7.106, 4.011], [8.78, 0.16, 1.043], [10.154, 3.417, 9.217], [0.381, 2.125, 0.999]], "O": [[3.819, 9.48, 2.607], [9.016, 6.81, 10.114], [9.001, 6.437, 4.941], [7.56, 2.661, 0.714], [6.931, 4.926, 9.069], [5.594, 0.476, 0.657], [8.873, 0.57, 4.108], [5.8, 4.667, 4.599], [6.397, 7.936, 0.63], [8.425, 8.568, 7.44], [7.502, 2.266, 9.244], [9.655, 4.504, 0.762], [4.247, 6.69, 1.054], [2.175, 0.782, 8.517], [6.894, 5.216, 0.613], [1.363, 7.565, 1.376], [3.489, 9.841, 8.594], [4.519, 3.292, 9.577], [0.205, 4.994, 5.605], [2.178, 9.574, 6.306], [8.948, 4.608, 7.144], [9.363, 9.068, 4.44], [3.808, 6.113, 9.62], [8.202, 4.173, 3.509], [6.534, 9.825, 2.677], [6.663, 7.586, 9.265], [10.115, 9.199, 10.308], [7.723, 10.291, 9.633], [0.381, 2.239, 3.818], [2.206, 1.524, 5.918], [1.597, 6.437, 7.374], [8.926, 8.426, 1.576], [2.481, 3.88, 4.132], [1.59, 3.688, 7.462], [8.838, 0.471, 7.141], [1.9, 8.1, 9.823], [4.97, 1.279, 7.359], [10.083, 6.711, 7.831], [10.709, 2.279, 6.726], [6.84, 9.935, 5.62], [1.881, 3.053, 9.845], [6.963, 7.396, 3.5], [1.623, 8.548, 4.002], [10.807, 0.453, 9.463], [4.148, 10.826, 4.958], [11.074, 10.411, 2.441]], "Sr": [[2.084, 6.112, 3.369], [5.975, 9.465, 7.893], [3.489, 1.399, 10.815], [10.985, 7.646, 5.713], [5.99, 3.708, 2.361], [0.01, 11.075, 4.932], [9.321, 2.403, 2.535], [4.404, 2.661, 5.033], [8.868, 6.198, 2.413]], "Zr": [[8.163, 8.543, 10.84], [5.691, 6.358, 10.575], [1.722, 9.384, 2.031]]}}, "run_times": ["melt and quench on the learned potential PET-MAD-S 1.6 (with VASP's single points, to correct its pressure), 6 runs (98 to 101 atoms): 6,199 to 9,953 s each on 4 vCPUs (AMD EPYC).", "r²SCAN+rVV10 relaxation in VASP, 6 runs (98 to 101 atoms): 420 to 2,061 s each on 16 vCPUs (AMD EPYC).", "r²SCAN response to a field in VASP, 4 runs (98 to 101 atoms): 1,881 to 2,629 s each on 16 vCPUs (AMD EPYC).", "r²SCAN+rVV10 force constants in VASP, 4 runs (98 to 101 atoms): 672 to 1,160 s each on 16 vCPUs (AMD EPYC).", "r²SCAN+rVV10 elastic constants in VASP, 6 runs (98 to 101 atoms): 1,006 to 2,847 s each on 16 vCPUs (AMD EPYC).", "HSE06 levels in VASP, 4 runs (98 to 101 atoms): 297 to 370 s each on 16 vCPUs (AMD EPYC).", "r²SCAN optical spectrum in VASP, 4 runs (98 to 101 atoms): 567 to 1,088 s each on 16 vCPUs (AMD EPYC, Intel Xeon)."]}